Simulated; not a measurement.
{"formula": "BaLaMnS4", "space_group": "Cmcm", "property": "relaxed structure and formation energy", "method": {"name": "r²SCAN", "program": "dft", "known_error": "On magnetic metals in our tests, it missed measured formation enthalpies by 0.08 eV per atom and volumes by 2% on average. Its competing phases and elements may have used any of our builds. Put on one zero, their energies agreed within 0.13 meV per atom in nine of ten, but about one magnetic run in fifty ended in another state."}, "notes": ["The hull is built from a list of measured and predicted phases of these elements, in the same method. Most of those were relaxed by a learned potential and then loosely by DFT, which in a few left the potential's cell as it was.", "In our tests the cohesive energies of 22 transition metals missed by 0.4 eV per atom on average, and a compound carries its elements' errors in proportion.", "The states at the Fermi level are averaged over about 0.1 eV.", "A label such as S1 counts that element's sites, in the structure's order.", "Our list of phases has no other structure of this formula, so none was compared.", "Without a U, r²SCAN can turn an insulating sulfide or selenide with moments into a metal, as r²SCAN did GaV₄S₈ in our tests, though most such metals had no gap in HSE06 either.", "r²SCAN can give a metal moments that are too large, or that the real one lacks, and can choose the wrong order."], "values": {"formation_energy_eV_per_atom": -1.889, "energy_above_hull_meV_per_atom": 68, "cohesive_energy_eV_per_atom": 4.89, "band_gap_eV": 0.0, "states_at_fermi_level_per_eV_per_atom": 0.13, "unenhanced_sommerfeld_coefficient_mJ_per_K2_per_mol_of_atoms": 0.3, "density_g_per_cm3": 4.59, "volume_Å3_per_atom": 23.72, "magnetic_order": "ferromagnetic", "kind_of_order_is_decided_in_this_method": true, "net_moment_μB_per_formula_unit": 4.0, "dimensions_of_bonding": 3, "is_polar": false, "nearest_neighbours_Å": {"Mn–S": 2.34, "La–S": 2.87, "Ba–S": 3.0}, "neighbours": {"Ba": "9 S at 3.00 to 3.34 Å", "La": "9 S at 2.87 to 3.38 Å", "Mn": "6 S (4 at 2.34, 1 at 2.39 and 1 at 2.76 Å) [MnS₆ octahedron, uneven bonds]", "S1": "1 Mn at 2.76 Å, 3 La (1 at 2.87 and 2 at 3.38 Å) and 2 Ba at 3.34 Å", "S2": "1 Mn at 2.39 Å, 3 Ba (1 at 3.00 and 2 at 3.32 Å) and 2 La at 3.32 Å", "S3": "2 Mn at 2.34 Å (180° apart), 2 La at 3.09 Å and 2 Ba at 3.20 Å"}, "shortest_distances_of_other_pairs_Å": {"La–Mn": 3.84, "Ba–Mn": 3.94}, "lowest_mixture_of_other_formulas": [{"formula": "BaLa2MnS5", "space_group": "I4/mcm", "share_of_atoms": 0.643, "formation_energy_eV_per_atom": -2.219, "structure_is_from": "the Materials Project"}, {"formula": "BaMnS3", "space_group": "Pnma", "share_of_atoms": 0.357, "formation_energy_eV_per_atom": -1.486, "structure_is_from": "OQMD"}], "energy_above_that_mixture_meV_per_atom": 68}, "structure": {"cell": {"a": 6.584, "b": 15.233, "c": 6.623}, "sites": [["Ba", "4c", 0, 0.1067, 0.25], ["La", "4c", 0, 0.3829, 0.25], ["Mn", "4c", 0, 0.7529, 0.25], ["S", "4c", 0, 0.5715, 0.25], ["S", "4c", 0, 0.9097, 0.25], ["S", "8d", 0.25, 0.25, 0]], "relaxed_in": "r²SCAN", "before_relaxation": {"source": "a calculated one from the Alexandria database", "space_group": "Cmcm", "cell": {"a": 6.577, "b": 15.203, "c": 6.631}, "sites": [["Ba", "4c", 0, 0.1061, 0.25], ["La", "4c", 0, 0.3816, 0.25], ["Mn", "4c", 0, 0.7525, 0.25], ["S", "4c", 0, 0.5715, 0.25], ["S", "4c", 0, 0.9081, 0.25], ["S", "8d", 0.25, 0.25, 0]]}}, "notes_on_the_results": {"notes": ["DFT reaches this structure both by itself and after a learned potential has taken the relaxation's first steps. No distortion of lower symmetry was looked for, except any that an order of spins or orbitals brings, so the crystal may be unstable against one.", "Through its 9 S, Ba shares faces with 5 La and 4 Mn, edges with 2 Ba and 2 La, and corners with 8 Ba and 1 Mn. Through its 9 S, La shares faces with 5 Ba and 4 Mn, edges with 2 Ba and 2 La, and corners with 8 La and 1 Mn. Through its 6 S, Mn shares faces with 4 Ba and 4 La, and corners with 1 Ba, 1 La and 4 Mn (Mn–S–Mn 180°).", "The formation energy is relative to bcc Ba, double hcp La, antiferromagnetic δ-Mn (lower in r²SCAN than its usual form) and orthorhombic S₈.", "It has no gap, as the valence and conduction bands overlap, by at least 0.36 eV."]}, "run_times": {"relaxation_and_ground_state": ["The learned potential PET-OMat, first guess at the structure, which DFT may not use (14 atoms): 15 s on 4 vCPUs (Intel Xeon).", "r²SCAN single point, 2 runs (14 atoms, 36 k-points, spin-polarised): 13 to 16 s each on 4 vCPUs (AMD EPYC).", "r²SCAN single point, 14 runs (spin-polarised): from 10 s (14 atoms, 160 k-points, light settings) to 67 s (56 atoms, 72 k-points, light settings) on 16 vCPUs (AMD EPYC), summing to 4.9 min.", "r²SCAN relaxation, 2 runs (14 atoms, spin-polarised): 12 s (48 k-points, 4 steps) and 25 s (120 k-points, 7 steps) on 16 vCPUs (AMD EPYC).", "r²SCAN single point with band energies, 4 runs (14 atoms, 288 k-points, spin-polarised): from 19 s (bands at 65 k-points) to 28 s (bands at 133 k-points) on 16 vCPUs (AMD EPYC), summing to 91 s.", "Together these used 1.9 vCPU-hours."]}}